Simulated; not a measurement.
{"formula": "Cu2ZnSiTe2Se2", "space_group": "C2", "property": "band gap under pressure", "method": {"name": "r²SCAN, from cells of slightly less and more volume with the shape and atoms relaxed, at 0 K", "program": "dft", "known_error": "In our tests of r²SCAN on nine mostly stiff crystals without moments, the gap's dE/d ln V was on average 1.0 eV from the measured one and its dE/dP 7 meV per GPa, though a soft crystal's error per GPa can be many times that."}, "notes": ["The slopes leave out spin–orbit coupling, which can change them.", "The remaining notes are on the crystal's structure and ground state.", "r²SCAN puts Cu's and Ag's filled d levels too high, so such a compound's gap is typically 0.6 to 1.1 eV too narrow, and can close."], "structure": {"cell": {"a": 12.779, "b": 5.76, "c": 5.737, "beta": 115.88}, "sites": [["Cu", "4c", 0.2498, 0, 0.2779], ["Zn", "2a", 0, 0.4869, 0], ["Si", "2b", 0, 0.0264, 0.5], ["Te", "4c", 0.1314, 0.7658, 0.8697], ["Se", "4c", 0.1234, 0.2446, 0.3836]], "relaxed_in": "r²SCAN", "starting_structure": "a calculated one from the Open Quantum Materials Database"}, "values": {"gap_slope_with_pressure_meV_per_GPa": 59.5, "gap_slope_with_log_volume_eV": -3.76, "least_direct_gap_slope_with_log_volume_eV": -3.76, "hydrostatic_bulk_modulus_GPa": 63.2}, "ground_state": {"method": "r²SCAN", "program": "dft", "energy_above_hull_meV_per_atom": 37, "band_gap_eV": 0.72, "band_gap_with_spin_orbit_eV": 0.62, "magnetic_order": "none"}, "notes_on_the_results": {"notes": ["With 2% less and more volume (steps of 0.02 in ln V), and the shape and atoms relaxed, the pressure changes by +1.33 and −1.20 GPa, which is a bulk modulus of 63.2 GPa. Each 1% of volume changes a by 0.33%, b by 0.33% and c by 0.34%, and the angles too.", "The r²SCAN gap changes by +76 meV when squeezed and by −75 meV when stretched, so dE/d ln V is −3.76 eV and dE/dP is 59.5 meV per GPa.", "The gap stays direct, so the least direct gap has nearly the same slope."]}, "run_times": {"this_property": ["r²SCAN relaxation in a fixed cell, 7 runs (8 atoms, 200 k-points): from 13 s (2 steps) to 25 s (4 steps) on 16 vCPUs (AMD EPYC), summing to 2.3 min.", "r²SCAN single point with band energies, 3 runs (8 atoms, 135 k-points, bands at 49 k-points): 25 to 27 s each on 4 vCPUs (AMD EPYC), summing to 78 s.", "Together these used 42 vCPU-minutes."]}}